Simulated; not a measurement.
{"formula": "CsMn2GeCl8", "space_group": "P-3", "property": "magnetic ground state among collinear orders", "method": {"name": "r²SCAN+U+rVV10 (U = 1.7 eV on Mn)", "program": "dft", "known_error": "On oxides and halides with a U in our tests, it told rightly whether a magnet has a net moment or is an antiferromagnet in 158 of 184, missed measured ordered moments by 0.3 μB on average, and gave an order to 10 of 11 that really have none. Its competing phases and elements may have used any of our builds. Put on one zero, their energies agreed within 0.13 meV per atom in nine of ten, but about one magnetic run in fifty ended in another state."}, "notes": ["The moments are spins alone, and a site's is that within a sphere whose radius is about 0.4 of its atom's shortest bond.", "A label such as Cl1 counts that element's sites, in the structure's order.", "In our tests on five chlorides and bromides, the gap in r²SCAN with a U was up to 1.5 eV too narrow."], "caution": "Some of these results are doubtful; see the notes after them.", "structure": {"cell": {"a": 6.348, "c": 9.088}, "sites": [["Cs", "1a", 0, 0, 0], ["Mn", "2d", "1/3", "2/3", 0.266], ["Ge", "1b", 0, 0, 0.5], ["Cl", "2d", "1/3", "2/3", 0.0142], ["Cl", "6g", -0.0249, 0.3027, 0.341]], "relaxed_in": "r²SCAN+U+rVV10 (U = 1.7 eV on Mn)", "starting_structure": "a calculated one from the Alexandria database"}, "values": {"magnetic_order": "ferromagnetic", "kind_of_order_is_decided_in_this_method": false, "net_moment_μB_per_formula_unit": 9.0, "magnetisation_T": 0.33, "site_moments_μB": {"Mn": 4.23, "Ge": -0.22, "Cl1": 0.04, "Cl2": -0.05}, "list_of_orders": [{"order": "parallel spins", "energy_meV_per_magnetic_atom": 0}, {"order": "spins opposed in none of the Mn–Mn pairs at 5.61 Å and all at 6.07 Å", "energy_meV_per_magnetic_atom": 1.0}, {"order": "spins opposed in 2/3 of the Mn–Mn pairs at 5.61 Å and 2/3 at 6.07 Å", "energy_meV_per_magnetic_atom": 44}, {"order": "spins opposed in 2/3 of the Mn–Mn pairs at 5.61 Å and 1/3 at 6.07 Å", "energy_meV_per_magnetic_atom": 44}, {"order": "spins opposed in all of the Mn–Mn pairs at 5.61 Å and all at 6.07 Å", "energy_meV_per_magnetic_atom": 66}]}, "ground_state": {"method": "r²SCAN+U+rVV10", "program": "dft", "energy_above_hull_meV_per_atom": 138}, "notes_on_the_results": {"notes": ["By their coarse meshes of k-points, the list's energies can be several meV off.", "The magnetic order is undecided, since the lowest states are too close to rank with confidence. One of them has opposed spins and no net moment, and the values are for another.", "This is the lowest state found from 13 collinear starts. The list's distances and energies, per Mn, are from rougher runs with fewer k-points, on the structure relaxed from parallel spins. With the full k-points, and relaxed only where that promised a gain, the best other state lies 1.0 meV per Mn higher. The gap depends on the order: in r²SCAN+U+rVV10 and on the same k-points, another state, with opposed spins and no net moment, has a gap that is 0.18 eV wider. The list leaves out further states, from +105 up.", "The electrons with a U may settle in several states, and this is the lowest that a search found in this cell."]}}